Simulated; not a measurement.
{"formula": "La4N2Te2S", "space_group": "C2/m", "property": "refractive index and optical absorption", "method": {"name": "r²SCAN+rVV10 by independent particles, moved to HSE06's gap, without excitons, local fields, phonons or spin–orbit coupling", "program": "dft", "known_error": "In our tests on 54 crystals with direct gaps over 1.2 eV, it missed the refractive index measured below the gap by 3% on average, while Abbe numbers were about a quarter too high, and absorption near the edge was often only half the measured."}, "notes": ["If p, d or f levels of Te form a band edge, spin–orbit coupling mixes them, which can brighten a weak or forbidden transition, though not one that parity forbids, and can shrink the spread between polarisations. r²SCAN+rVV10 misplaces the f levels of La, so the transitions from or to them are unreliable.", "The onsets share the error of HSE06's gap. In our tests on 150 semiconductors to which it gave 1 to 4 eV, HSE06 missed the measured gap by 0.3 eV on average, and was up to about 1 eV too narrow in ionic ones.", "The remaining notes are on the crystal's structure and ground state.", "Without spin–orbit coupling, a narrow gap in r²SCAN+rVV10 of a compound of Sb, Te, Hg or Tl can be too wide as well as too narrow."], "caution": "Some of these results are doubtful; see the notes after them.", "values": {"refractive_index_at_long_wavelengths": 2.74, "electronic_permittivity": 7.52, "refractive_index_at_589_nm": 2.91, "refractive_index_at_589_nm_by_polarisation": {"along b": 2.59, "at 9° from c": 2.96, "nearly perpendicular to the bc plane": 3.16}, "birefringence_at_long_wavelengths": 0.096, "birefringence_at_589_nm": 0.576, "abbe_number": null, "onset_of_direct_absorption_at_1_per_μm_eV": 1.62, "onset_above_band_gap_eV": 0.4, "onset_of_direct_absorption_at_10_per_μm_eV": 2.99, "direct_absorption_at_589_nm_per_μm": 5.7, "efficiency_of_an_ideal_solar_cell_0.5_μm_thick_by_direct_absorption_percent": 22.4}, "structure": {"cell": {"a": 15.764, "b": 4.182, "c": 7.666, "beta": 109.65}, "sites": [["La", "4i", 0.21, 0, 0.1558], ["La", "4i", 0.4636, 0, 0.2346], ["N", "4i", 0.3281, 0, 0.0208], ["Te", "4i", 0.1319, 0, 0.5364], ["S", "2a", 0, 0, 0]], "relaxed_in": "r²SCAN+rVV10", "starting_structure": "a calculated one from the Alexandria database"}, "ground_state": {"method": "r²SCAN+rVV10", "program": "dft", "energy_above_hull_meV_per_atom": 0, "magnetic_order": "none"}, "notes_on_the_results": {"notes": ["Every transition is moved up by 0.39 eV, which makes the least direct gap 1.22 eV, as in HSE06. That is also its band gap.", "The transition across r²SCAN+rVV10's least direct gap, at Γ, is weak: its Kane energy 2|p|²/m is 0.07 eV, as a mean over polarisations. The first transition at that point whose mean Kane energy is 1 eV or more lies 2.26 eV higher.", "Direct absorption that is under 1 per μm, but can still matter in a thick piece, begins at the least direct gap of 1.22 eV.", "Some polarisation reaches 1 per μm at 1.57 eV, and at 1.93 eV all of them do, a spread of 0.36 eV. The first polarisation lies along b and the last at 8° from a, 90° apart.", "Up to 8 eV, the mean ε₂, smoothed, has peaks of 1.6 at 2.0 eV and 11 at 4.7 eV.", "Light of 589 nm lies above the direct gap, so the index there is the real part of a complex one, which we haven't tested and which can change fast with the wavelength. The mean index rises by 0.0310 from 656 to 486 nm, for an Abbe number of 61.5, which doesn't count, since the crystal absorbs at or near those wavelengths.", "Sunlight (AM1.5G) offers 39.1 mA/cm² above the band gap of 1.22 eV, of which a film 500 nm thick on a mirror, with no reflection at its front, absorbs 26.7. With only the radiative loss of a perfect absorber with that gap, a film's efficiency would be 22.4%.", "Spin–orbit coupling, which is left out, narrows the least direct gap by 0.12 eV, and may move the onsets by as much."]}, "run_times": {"this_property": ["HSE06 single point with band energies (9 atoms, 80 k-points, bands at 5 k-points): 37 s on 16 vCPUs (AMD EPYC).", "r²SCAN+rVV10 single point with independent-particle optics, 2 runs (9 atoms, 144 k-points): 40 s (1 k-point for the optics, 63 empty bands) and 9.8 min (92 empty bands) on 4 vCPUs (AMD EPYC).", "Together these used 52 vCPU-minutes."]}}